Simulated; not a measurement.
{"formula": "CrO2", "space_group": "P4_2/mnm", "property": "sound speeds, the Debye temperature, and rough estimates of the thermal conductivity", "method": {"name": "Christoffel's equation for sound, starting from the crystal as relaxed in vdW-DF2", "program": "VASP 6.6.1", "run_in": "vdW-DF2", "by_quantity": ["Debye temperature, longitudinal speed of sound, transverse speed of sound: vdW-DF2, from the elastic constants"], "in_general": "The elastic constants, from strained cells in the ground state's own method, give the speeds and the Debye temperature. Cahill's model gives the conductivity of a glass, and Slack's formula a rough one for the crystal, with no scattering calculated and the anharmonicity guessed from Poisson's ratio. In our test on 51 measured crystals, with r²SCAN's elastic constants, Slack's was typically off by a factor of 2.6, either way. The ground state's own program gives the stresses. Our own scripts fit the elastic constants to them, and apply the published formulas.", "caveats": ["The ground state's runs didn't search the filling of the open d or f shell, so a state of lower energy, perhaps with a gap, may have been missed."]}, "values": {"longitudinal_sound_speed_of_a_polycrystal_in_km/s": 8.8, "shear_sound_speed_of_a_polycrystal_in_km/s": 4.86, "Debye_mean_of_the_sound_speeds_in_km/s": 5.33, "highest_sound_speed_in_any_direction_in_km/s": 9.66, "lowest_sound_speed_in_any_direction_in_km/s": 3.09, "acoustic_impedance_of_a_polycrystal_in_MRayl": 40.5, "Debye_temperature_from_the_elastic_constants_in_K": 734, "least_lattice_thermal_conductivity_at_300_K_by_Cahill's_model_in_W/(m_K)": 1.55, "lattice_thermal_conductivity_at_300_K_by_Slack's_formula_in_W/(m_K)": null}, "structure": {"cell": {"a": 4.513, "c": 2.978}, "sites": [["Cr", "2a", 0, 0, 0], ["O", "4f", 0.3032, 0.3032, 0]], "relaxed_in": "vdW-DF2", "starting_structure": "a measured one from the Crystallography Open Database"}, "notes_on_the_results": {"notes": ["Sound, from the elastic constants by VASP's vdW-DF2: in a polycrystal 8.80 km/s lengthwise and 4.86 in shear, from a bulk modulus of 211 GPa, a shear modulus of 109 GPa and a density of 4.60 g/cm³. Its acoustic impedance is 40.5 MRayl.", "The three waves' speeds in km/s are 7.70, 6.60 and 5.15 along a; 9.65, 5.15 and 5.15 along c. Over all directions they range from 3.09 to 9.66.", "Debye temperature: 734 K, from a mean speed of 5.33 km/s, which is over the single crystal's directions and weights the slowest waves most.", "Cahill's model gives 1.55 W/(m K) at 300 K for the conductivity that its lattice would have as a glass, which is roughly the least that it could have.", "In vdW-DF2 it is a metal, whose electrons carry and scatter heat, so Slack's estimate is left out."]}, "run_times": {"this_calculation": ["The learned potential PET-OMat, finite-difference Hessian to precondition DFT's relaxation, 5 runs (6 atoms): 12 to 14 s each on 4 vCPUs (AMD EPYC), summing to 65 s.", "VASP, vdW-DF2 relaxation in a fixed cell for the elastic constants, 5 runs (6 atoms, 5,175 k-points, spin-polarised): from 6.3 min (2 steps) to 60 min (4 steps) on 16 vCPUs, summing to 2.5 h.", "Together these used 40 vCPU-hours."]}}